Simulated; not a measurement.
{"formula": "YNiCu", "space_group": "P-6m2", "property": "plasma frequency and Fermi velocity", "method": {"name": "r²SCAN", "program": "The DFT code and BoltzTraP2 26.3.1", "known_error": "In our tests on 28 metals, its plasma frequencies missed the measured ones by 13% in the median and were mostly too high, most of all in the magnets Fe and FeSn, at 1.7 and 2.6 times the measured."}, "notes": ["BoltzTraP2 interpolated the bands from 300 irreducible k-points. The sums over the Fermi surface are at 300 K, without spin–orbit coupling. The plasma frequency is Drude's, unscreened. All electrons are taken to have one mean free path λ, which isn't calculated. Correlations that make electrons heavier are left out."], "structure": {"cell": {"a": 4.078, "c": 3.661}, "sites": [["Y", "1a", 0, 0, 0], ["Ni", "1d", "1/3", "2/3", 0.5], ["Cu", "1f", "2/3", "1/3", 0.5]], "relaxed_in": "r²SCAN", "starting_structure": "a calculated one from the Alexandria database"}, "values": {"plasma_frequency_eV": 4.67, "rms_fermi_velocity_1e5_m_per_s": 4.59, "resistivity_times_mean_free_path_1e-16_ohm_m2": 11.2, "lowest_plasma_frequency_eV": 4.05, "highest_plasma_frequency_eV": 4.95, "resistivity_times_mean_free_path_along_best_axis_1e-16_ohm_m2": 10.2, "resistivity_times_mean_free_path_along_worst_axis_1e-16_ohm_m2": 13.9}, "ground_state": {"method": "r²SCAN", "program": "dft", "energy_above_hull_meV_per_atom": 38, "magnetic_order": "none"}, "notes_on_the_results": {"notes": ["The plasma frequency is 4.95 eV in the ab plane and 4.05 along c, with a root mean square of 4.67. On their own k-mesh, these sums have 0.70 states per eV and atom at the Fermi level.", "The resistivity times λ is 10.2 × 10⁻¹⁶ Ω m² in the ab plane and 13.9 along c, with a harmonic mean of 11.2.", "The remaining notes are on the crystal's structure and ground state.", "Another structure of this formula, one from Alexandria in space group Pmma, lies 14 meV per atom below the crystal."]}, "run_times": {"this_property": ["r²SCAN single point with band energies, 3 runs (3 atoms, 1,100 k-points): from 8 s (bands at 133 k-points) to 16 s (bands at 300 k-points) on 4 vCPUs, summing to 37 s.", "BoltzTraP2, band interpolation and Boltzmann transport, 2 runs (3 atoms, 3 bands): 7 s (133 irreducible k-points) and 7 s (300 irreducible k-points) on 4 vCPUs (AMD EPYC).", "Together these used 3.4 vCPU-minutes."]}}